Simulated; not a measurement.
{"formula": "TiSi", "space_group": "Pnma", "property": "relaxed structure and ground state", "method": {"name": "r²SCAN+D4", "program": "dft", "in_general": "The crystal is relaxed with density functional theory in a plane-wave PAW code, using r²SCAN+D4, with spin. That is r²SCAN, a meta-GGA functional, with the D4 correction for dispersion forces. DFT starts from a learned potential's guess (PET-MAD or PET-OMat) where that lies near the starting structure, and from the starting structure too where the guess goes far. A few collinear magnetic orders are tried wherever a moment survives, and the relaxation keeps the starting symmetry unless such an order lowers it. All this is at 0 K, for perfectly ordered crystals, without zero-point energy, spin–orbit coupling or a Hubbard U. D4 adds an attraction between pairs of atoms, whose strength goes by their elements, their numbers of neighbours and their estimated charges, and a term for triples. For many elements the pairs' strength can change abruptly with the number of neighbours, which put steps of up to 40 meV per atom in the energies of their measured crystals as we scaled the cells. Such steps turned up with Be, Na, Mg, K, Ca, Cr, Mn, Fe, Co, Ni, Rb, Sr, Tc, Ru, Pd, In, Sn, Cs, Ba, Eu, Re, Os, Tl and Pb, though seldom with some of them. Smaller ones, of up to about 7 meV per atom, also turned up with some of the other elements, most often Mo and W."}, "values": {"volume_Å3_per_atom": 14.62, "density_g_per_cm3": 4.31, "formation_energy_eV_per_atom": -0.823, "band_gap_eV": 0.0, "magnetic_order": "none"}, "structure": {"cell": {"a": 6.486, "b": 3.623, "c": 4.977}, "sites": [["Ti", "4c", 0.1759, 0.25, 0.1285], ["Si", "4c", 0.044, 0.25, 0.6449]], "relaxed_in": "r²SCAN+D4", "starting_structure": "a calculated one from the Materials Project", "before_relaxation": {"space_group": "Pnma", "cell": {"a": 6.512, "b": 3.632, "c": 4.993}, "sites": [["Ti", "4c", 0.1757, 0.25, 0.1282], ["Si", "4c", 0.0439, 0.25, 0.6446]]}}, "notes_on_the_results": {"notes": ["Relaxed TiSi: space group Pnma, 8 atoms in the primitive cell, 14.62 Å³ per atom, 4.31 g/cm³", "Neighbours: Ti has 7 Si at 2.55 to 2.75 Å and 8 Ti (2 at 3.18, 4 at 3.22 and 2 at 3.46 Å). Si has 2 Si at 2.38 Å and 7 Ti at 2.55 to 2.75 Å.", "Formation energy: −0.823 eV per atom, from ω-Ti (space group P6/mmm; r²SCAN+D4 puts this form 18 meV per atom lower than hcp Ti) and Si (space group Fd-3m).", "Magnetism: no moments. No lower state came from starting with parallel spins.", "Band gap (r²SCAN+D4): none, as the valence and conduction bands overlap, by at least 0.43 eV. The density of states at the Fermi level, averaged over about 0.1 eV, is 0.24 per eV per atom."]}, "run_times": {"this_calculation": ["r²SCAN+D4 single point, 5 runs (8 atoms): from 5 s (280 k-points, light settings) to 21 s (700 k-points) on 4 vCPUs (Intel Xeon), summing to 63 s.", "r²SCAN+D4 relaxation, 2 runs (8 atoms): 6 s (320 k-points, 6 steps) and 11 s (700 k-points, 4 steps) on 16 vCPUs (AMD EPYC).", "r²SCAN+D4 single point with band energies, 2 runs (8 atoms, 360 k-points): 10 s (bands at 1,040 k-points) and 16 s (bands at 320 k-points) on 16 vCPUs (AMD EPYC).", "r²SCAN+D4 single point with band energies, 2 runs (8 atoms, 360 k-points): 11 s (bands at 40 k-points) and 11 s (bands at 20 k-points) on 4 vCPUs (Intel Xeon).", "Together these used 17 vCPU-minutes."]}}